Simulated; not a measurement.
{"formula": "NH4NaNi3(P2O7)2·2H2O", "space_group": "C2/c", "property": "magnetic ordering temperature, exchange couplings and magnons", "method": {"name": "r²SCAN+U (U = 2.4 eV on Ni) fit to collinear orders' energies, with a classical Monte Carlo", "program": "The DFT code and UppASD 6.0.2", "known_error": "On oxides and fluorides with a U it was mostly too low, and came within a quarter of the measured ordering temperature for 7 of 9 in our first test but only 1 of 11 in a second, where it gave 0.1 to 2 times the measured one, and it was far too high for a ferromagnetic iodide."}, "notes": ["These values belong to the calculated collinear order, which may well not be the real one, and another order would have others.", "The couplings are from the energies of collinear orders, with the relaxed crystal held. 19 runs were made, in cells of up to 132 atoms. The k-meshes have 8 to 16 points.", "The Curie–Weiss temperature is much rougher than an ordering temperature, and can have the wrong sign where couplings compete.", "A coupling's neighbours are the number of such pairs that an atom of its first site has, on average.", "With the same couplings, quantum spins S would have mean-field and Curie–Weiss temperatures (S + 1)/S times as large as these classical ones.", "With a U the couplings and magnons may still be too strong. Classical spins order too low, which can hide that in the temperature.", "An element's sites are numbered as they come in the structure.", "The remaining notes are on the crystal's structure and ground state.", "In our tests on oxides of divalent Mn or Ni, the gap in r²SCAN with a U was mostly too narrow, by up to 1.8 eV.", "r²SCAN+U can choose the wrong magnetic order, or give one to a crystal that really has none."], "caution": "Some of these results are doubtful; see the notes after them.", "values": {"neel_temperature_K": 1.8, "mean_field_temperature_K": 7.5, "curie_weiss_temperature_K": 5.0, "model_keeps_the_order": true, "magnon_bandwidth_meV": 3.7, "fastest_magnon_speed_km_per_s": 0.22, "mean_spins_with_what_they_induce_μB": {"Ni1": 2.0, "Ni2": 2.0}, "chief_couplings": [{"pair": "Ni1–Ni2", "distance_Å": 3.13, "neighbours": 2, "spins": "parallel", "J_meV": 1.09}, {"pair": "Ni1–Ni2", "distance_Å": 4.64, "neighbours": 2, "spins": "opposed", "J_meV": -0.17}, {"pair": "Ni1–Ni2", "distance_Å": 5.05, "neighbours": 2, "spins": "opposed", "J_meV": -0.03}, {"pair": "Ni1–Ni2", "distance_Å": 5.24, "neighbours": 2, "spins": "parallel", "J_meV": 0.03}, {"pair": "Ni2–Ni2", "distance_Å": 3.26, "neighbours": 1, "spins": "parallel", "J_meV": 0.12}, {"pair": "Ni2–Ni2", "distance_Å": 4.9, "neighbours": 2, "spins": "opposed", "J_meV": -0.1}, {"pair": "Ni2–Ni2", "distance_Å": 6.21, "neighbours": 2, "spins": "opposed", "J_meV": 0.06}, {"pair": "Ni2–Ni2", "distance_Å": 6.26, "neighbours": 1, "spins": "parallel", "J_meV": 0.02}, {"pair": "Ni2–Ni2", "distance_Å": 6.82, "neighbours": 2, "spins": "opposed", "J_meV": 0.01}, {"pair": "Ni1–Ni1", "distance_Å": 6.07, "neighbours": 4, "spins": "opposed", "J_meV": 0.01}]}, "structure": {"cell": {"a": 19.021, "b": 7.99, "c": 9.135, "beta": 108.12}, "sites": [["Na", "4e", 0, 0.5397, 0.25], ["Ni", "4c", 0.25, 0.25, 0], ["Ni", "8f", 0.1849, 0.3882, 0.4338], ["P", "8f", 0.1007, 0.3155, 0.0888], ["P", "8f", 0.1995, 0.047, 0.2429], ["O", "8f", 0.0253, 0.304, 0.9685], ["O", "8f", 0.1004, 0.4107, 0.232], ["O", "8f", 0.1147, 0.2553, 0.5185], ["O", "8f", 0.1194, 0.1215, 0.1421], ["O", "8f", 0.1608, 0.3761, 0.0223], ["O", "8f", 0.1827, 0.1221, 0.7979], ["O", "8f", 0.2301, 0.1734, 0.3714], ["O", "8f", 0.2447, 0.0438, 0.1314], ["N", "4e", 0, 0.957, 0.25], ["H", "8f", 0.015, 0.1204, 0.8462], ["H", "8f", 0.044, 0.0293, 0.2473], ["H", "8f", 0.0645, 0.2888, 0.5137], ["H", "8f", 0.1401, 0.225, 0.6268]], "relaxed_in": "r²SCAN+U (U = 2.4 eV on Ni)", "starting_structure": "a measured one from the Crystallography Open Database"}, "ground_state": {"method": "r²SCAN+U", "program": "dft", "energy_above_hull_meV_per_atom": 0, "magnetic_order": "antiferromagnetic", "kind_of_order_is_decided_in_this_method": false}, "notes_on_the_results": {"notes": ["They are fitted to E = −Σ J e·e over pairs of unit vectors, so a positive J favours parallel spins. There are 11 couplings, out to 6.8 Å, which take in those of longer bonds. Of the couplings, 1 is too small to tell from none, and taken as none. The fit misses the energies by 0.00 meV per spin, where those energies span 1.8 meV per spin.", "All of one atom's couplings add up to: Ni1 +2.59, Ni2 +1.53 meV. In such a sum each counts as positive where it favours this order. In the model, parallel spins lie 0.29 meV per spin above this order, with the structure held.", "In the model this order is stable against every small turn, so no spiral, canting or other order lies lower.", "In one direction its order has next to no stiffness, since its layers or chains are hardly coupled or since couplings cancel, and a lone layer or chain of such spins never quite orders. So the Monte Carlo's figure is only an estimate: the temperature at which the order spreads across the finite sample that was simulated, or across one of its layers. Whether and where the real crystal orders would depend on its anisotropy and on quantum fluctuations, which are left out.", "The magnons are from linear spin-wave theory without anisotropy. The long waves' speed in the slowest direction couldn't be settled.", "The remaining notes are on the crystal's structure and ground state.", "The magnetic order is undecided, since the lowest states are too close to rank with confidence.", "The gap depends on the order: in r²SCAN+U and on the same k-points, another state, with a net moment of 6.0 μB per formula unit, has a gap that is 0.06 eV narrower."]}, "run_times": {"this_property": ["r²SCAN+U single point, 19 runs (spin-polarised): from 20 s (66 atoms, 16 k-points) to 71 s (132 atoms, 12 k-points) on 16 vCPUs (AMD EPYC), summing to 12 min.", "UppASD, classical Heisenberg Monte Carlo temperature scan with the model's ground state and spin waves (6 spins and 36 couplings per cell, supercells of some thousands of spins): 44 s on 16 vCPUs (AMD EPYC).", "Together these used 3.5 vCPU-hours."]}}